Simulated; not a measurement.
{"formula": "Ag2BiSbS4", "space_group": "Imma", "property": "Bader charges", "method": {"name": "r²SCAN, with Bader's analysis of the density", "program": "our DFT code", "known_error": "In our tests on over 100 crystals, our DFT code's and VASP's mean charges of an element differed by 0.01 e in the median, and by about 0.3 e at most, in perchlorates, where our DFT code's match a calculation with all the electrons."}, "notes": ["A Bader charge is not an oxidation state: in a salt it's usually smaller, and in an alloy it also counts how the atoms share the space.", "Our own script averages the atoms' charges, and gives any maximum of the density on a bond between two like atoms of a non-metal or metalloid to those atoms.", "The values leave out spin–orbit coupling.", "The remaining notes are on the crystal's structure and ground state.", "r²SCAN puts Cu's and Ag's filled d levels too high, so such a compound's gap is typically 0.6 to 1.1 eV too narrow, and can close.", "With spin–orbit coupling a gap in r²SCAN is usually too narrow, so it needn't be nearer the real one than the gap without."], "structure": {"cell": {"a": 7.874, "b": 7.937, "c": 11.179}, "sites": [["Ag", "4a", 0, 0, 0], ["Ag", "4c", 0.25, 0.25, 0.25], ["Bi", "4b", 0, 0, 0.5], ["Sb", "4d", 0.25, 0.25, 0.75], ["S", "8h", 0, 0.002, 0.7528], ["S", "8i", 0.2445, 0.25, 0.999]], "relaxed_in": "r²SCAN", "starting_structure": "a calculated one from the Alexandria database"}, "values": {"mean_charges_e": {"Ag": 0.5, "Bi": 1.33, "Sb": 1.23, "S": -0.89}, "mean_basin_volumes_Å3": {"Ag": 18.9, "Bi": 21.4, "Sb": 20.3, "S": 23.8}}, "ground_state": {"method": "r²SCAN", "program": "our DFT code", "energy_above_hull_meV_per_atom": 46, "magnetic_order": "none"}, "run_times": {"this_property": ["Our DFT code, r²SCAN single point with Bader charges (16 atoms, 5×5×5 k-mesh): 34 s on 4 vCPUs (AMD EPYC)."]}}